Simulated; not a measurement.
{"formula": "Nd2Zr2O7", "space_group": "Fd-3m", "property": "a first look at the phonon spectrum and its stability", "method": {"name": "harmonic phonons in a learned potential, starting from the crystal as relaxed in r²SCAN", "program": "the learned potential PET-OMat", "settings": {"potential": "PET-OMat"}, "run_in": "PET-OMat", "by_quantity": ["standard entropy: PET-OMat, harmonic, on a structure that the potential relaxed and DFT didn't, at 298 K", "heat capacity: PET-OMat, harmonic, at constant volume, on a structure that the potential relaxed and DFT didn't, at 298 K", "highest phonon at Γ without LO–TO splitting: PET-OMat, harmonic, on a structure that the potential relaxed and DFT didn't"], "in_general": "The potential, and not DFT, relaxes the crystal. Force constants come from moving each atom in a supercell. A potential has no electric fields or spins, so the LO–TO splitting is missing. In PET-MAD, 14 of 217 non-magnetic crystals known at room temperature have imaginary modes, and nine in ten of the stable ones' entropies lie within 8% of measured ones (CRC Handbook; Robie and Hemingway, 1995). The potential gives the forces, and no DFT is run. Our own scripts relax the crystal, and find the force constants and frequencies at the calculated wavevectors. phonopy interpolates, and the scripts sum over its modes.", "caveats": ["Our PAW files hold the 4f electrons of Nd in the core, as those of a trivalent ion, so its 4f moments and levels are left out unless a method treats that shell by name."]}, "notes": ["Dispersion: every mode's frequency in cm⁻¹ along three lines from Γ, in the reciprocal axes of the conventional cell, up to the wave that doubles the primitive cell. A point with * is interpolated."], "values": {"has_no_imaginary_phonon_by_a_learned_potential": true, "lowest_optical_phonon_at_Γ_(negative_if_imaginary)_by_a_learned_potential_in_cm⁻¹": 29, "highest_phonon_at_Γ_without_the_LO_shift_by_a_learned_potential_in_cm⁻¹": 727, "lowest_phonon_among_the_waves_that_double_the_cell_(negative_if_imaginary)_by_a_learned_potential_in_cm⁻¹": 30, "most_imaginary_phonon_(negative_or_0_if_there_is_none)_by_a_learned_potential_in_cm⁻¹": 0, "top_of_the_phonon_spectrum_by_a_learned_potential_in_cm⁻¹": 731, "mean_phonon_frequency_by_a_learned_potential_in_cm⁻¹": 303, "ratio_of_the_lowest_phonon_gap's_upper_edge_to_its_lower_(1_if_there_is_no_gap)_by_a_learned_potential": 1.07, "zero-point_energy_by_a_learned_potential_in_meV_per_atom": 56.4, "vibrational_entropy_at_298_K_by_a_learned_potential_in_J/(K·mol_of_atoms)": 23.6, "harmonic_heat_capacity_at_298_K_by_a_learned_potential_in_J/(K·mol_of_atoms)": 20.3}, "structure": {"origin_choice": 2, "cell": {"a": 10.709}, "sites": [["Nd", "16c", 0, 0, 0], ["Zr", "16d", 0.5, 0.5, 0.5], ["O", "8a", 0.125, 0.125, 0.125], ["O", "48f", 0.4157, 0.125, 0.125]], "relaxed_in": "r²SCAN", "starting_structure": "a measured one from the Crystallography Open Database"}, "notes_on_the_results": {"notes": ["Harmonic phonons in the learned potential PET-OMat, which learned PBE, from moving each atom in a supercell at least 15 Å across. The potential itself relaxed the crystal, to 14.15 Å³ per atom, and every value here is for that structure, which DFT didn't relax. The potential has no electric fields, so a polar insulator's LO–TO splitting is missing, and the top of its spectrum may be too low.", "Stability: no mode is imaginary at the wavevectors that were calculated, and the interpolation finds none between them, though it can miss a weak instability to a uniform strain.", "At Γ the optical modes are at 29 (×3), 75 (×2), 84 (×3), 117 (×3), 121 (×3), 124 (×2), 183 (×3), 205 (×3), 228, 239 (×3), 273 (×3), 280, 293 (×3), 311 (×3), 311 (×2), 346, 368 (×3), 372 (×2), 395 (×3), 469, 476 (×3), 512 (×3), 537 (×3), 541 (×3) and 727 (×3) cm⁻¹. The whole spectrum's top is 731 cm⁻¹.", "On the zone's boundary, where a wave doubles the cell, the lowest mode at each point is 30 cm⁻¹ at L and 45 cm⁻¹ at X. The softest has 99% of its kinetic energy on Nd, and moves the atoms mostly across the wavevector. Nd moves furthest.", "Branches, with each element's share of their kinetic energy: 50 from 0 to 407 cm⁻¹ (53% O, 24% Nd, 23% Zr); 16 from 434 to 731 cm⁻¹ (96% O). The gap between them is 27 cm⁻¹ wide, and the frequency of its upper edge is 1.07 times that of its lower edge.", "The mean frequency is 303 cm⁻¹. By element it is 110 for Nd, 210 for Zr and 385 for O. At 298 K the root-mean-square displacement along one axis is 0.106 Å for Nd, 0.064 Å for Zr and 0.085 Å for O.", "The zero-point energy is 56.4 meV per atom, and the vibrational free energy, with it, is 21 meV per atom at 298 K, −79 at 600 K and −269 at 1000 K. At 298 K the entropy is 23.6 and the heat capacity at constant volume 20.3 J/(K·mol of atoms), which is 81% of 3R. These leave out anharmonicity, thermal expansion and any part of the electrons or spins.", "Along (ζ, 0, 0), ζ = 0: 0 (×3), 29 (×3), 75 (×2), 84 (×3), 117 (×3), 121 (×3), 124 (×2), 183 (×3), 205 (×3), 228, 239 (×3), 273 (×3), 280, 293 (×3), 311 (×5), 346, 368 (×3), 372 (×2), 395 (×3), 469, 476 (×3), 512 (×3), 537 (×3), 541 (×3), 727 (×3); ζ = 1/2*: 37 (×2), 43, 50 (×2), 73, 87, 91 (×2), 92, 118 (×2), 122, 136, 137 (×2), 141, 147, 147, 175 (×2), 187 (×2), 200, 210, 218, 245 (×2), 249, 265, 272 (×2), 283 (×2), 300 (×2), 308, 315, 317 (×2), 349, 355, 356, 375 (×2), 375, 386 (×2), 397, 402, 452 (×2), 460, 513 (×2), 526, 538, 540, 545 (×2), 548 (×2), 556, 725, 730 (×2); ζ = 1: 45 (×2), 58 (×2), 70 (×2), 88 (×2), 109 (×2), 118 (×2), 154 (×2), 155 (×2), 156 (×2), 166 (×2), 175 (×2), 183 (×2), 222 (×2), 237 (×2), 254 (×2), 255 (×2), 286 (×2), 303 (×2), 324 (×2), 325 (×2), 332 (×2), 367 (×2), 378 (×2), 387 (×2), 404 (×2), 436 (×2), 507 (×2), 521 (×2), 537 (×2), 551 (×2), 552 (×2), 681 (×2), 731 (×2).", "Along (ζ, ζ, 0), ζ = 0: as above; ζ = 1/2*: 37, 42, 51, 62, 62, 76, 78, 98, 101, 112, 117, 118, 134, 135, 136, 140, 153, 154, 159, 171, 179, 186, 191, 199, 213, 219, 235, 239, 256, 262, 269, 274, 275, 280, 286, 308, 314, 315, 324, 327, 345, 346, 356, 374, 380, 381, 386, 388, 400, 402, 440, 446, 492, 513, 516, 523, 539, 539, 546, 547, 550, 552, 615, 718, 728, 731; ζ = 1: 45 (×2), 58 (×2), 70 (×2), 88 (×2), 109 (×2), 118 (×2), 154 (×2), 155 (×2), 156 (×2), 166 (×2), 175 (×2), 183 (×2), 222 (×2), 237 (×2), 254 (×2), 255 (×2), 286 (×2), 303 (×2), 324 (×2), 325 (×2), 332 (×2), 367 (×2), 378 (×2), 387 (×2), 404 (×2), 436 (×2), 507 (×2), 521 (×2), 537 (×2), 551 (×2), 552 (×2), 681 (×2), 731 (×2).", "Along (ζ, ζ, ζ), ζ = 0: as above; ζ = 1/4*: 29, 42 (×2), 43 (×2), 79 (×2), 82, 90 (×2), 117 (×2), 118, 119, 130 (×2), 141, 146 (×2), 180 (×2), 186 (×2), 209, 213, 221, 225, 251 (×2), 270, 273 (×2), 281, 285, 292 (×2), 312 (×2), 318 (×2), 347, 357 (×2), 374 (×3), 388, 392 (×2), 398, 457, 457 (×2), 512, 515 (×2), 537, 541, 543 (×2), 546 (×2), 553, 728 (×2), 729; ζ = 1/2: 30, 54 (×2), 60 (×2), 82 (×2), 96 (×2), 110, 115, 116 (×2), 137 (×2), 148, 164 (×2), 174, 177 (×2), 182 (×2), 191, 198, 215, 240, 252 (×2), 262, 264, 273 (×2), 287 (×2), 292, 315 (×2), 327 (×2), 348, 350 (×2), 380, 383 (×2), 385 (×2), 397, 407, 441 (×2), 503, 516 (×2), 519, 538, 540, 548 (×2), 548 (×2), 636, 712, 728 (×2)."]}, "run_times": {"this_calculation": ["The learned potential PET-OMat, relaxation, and finite-displacement phonons in a supercell (176 atoms, 132 displacements): 55 s on 4 vCPUs (AMD EPYC).", "phonopy, phonon spectrum and thermal properties from given force constants (22 atoms): 2 s on 4 vCPUs (AMD EPYC).", "phonopy, phonon dispersion from given force constants (22 atoms): 1 s on 4 vCPUs (AMD EPYC).", "Together these used 3.9 vCPU-minutes."]}}